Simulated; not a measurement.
{"formula": "CdIn2S4", "space_group": "Fd-3m", "property": "the electronic and static permittivities, Born charges and optical vibrations at Γ", "method": {"name": "the dielectric response, starting from the crystal as relaxed in r²SCAN0", "program": "our DFT code", "run_in": "r²SCAN0", "by_quantity": ["birefringence: r²SCAN0, of the electrons alone, at long wavelengths; in size", "refractive index: r²SCAN0, of the electrons alone, at long wavelengths"], "in_general": "Perturbation theory gives the electronic permittivity and, except in most magnets, the Born charges. Where it can't take the ground state's functional, another stands in. Harmonic vibrations give the ions' part. Against measurements, r²SCAN's electronic permittivity was typically 5% off (HSE06's 2%), at worst 31% high or 66% low, and the top frequency 3%. Across 120 crystals, r²SCAN's static permittivity was typically 4% off below 20, and 21% above. Our DFT code gives the electrons' response and force constants. A repeat uses VASP. Our own scripts take slopes where runs give only forces or Berry phases, impose symmetry and sum rules, find the modes, and apply Gonze and Lee's formulas.", "caveats": ["Our DFT code calculated the response to a field and the vibrations at Γ by perturbation theory in r²SCAN0, for the relaxed crystal. The force constants come from a coarser k-mesh than usual, and are corrected by the change that r²SCAN shows between the two. The field's k-mesh was a little too coarse. So the response is corrected by two thirds of the change that r²SCAN shows from that mesh to a converged one, since HSE06's electronic permittivity changed by about that share in our tests.", "It is calculated as a normal spinel, with all the Cd on the tetrahedral sites. Real samples can be partly inverted."]}, "values": {"electronic_permittivity": 5.75, "static_permittivity": 11.9, "refractive_index": 2.398, "birefringence": 0, "lowest_optical_vibration_at_Γ_in_cm⁻¹": 56, "highest_vibration_at_Γ_without_the_longitudinal_shift_in_cm⁻¹": 373, "highest_vibration_at_Γ_with_the_longitudinal_shift_in_cm⁻¹": 373}, "structure": {"origin_choice": 2, "cell": {"a": 10.858}, "sites": [["Cd", "8a", 0.125, 0.125, 0.125], ["In", "16d", 0.5, 0.5, 0.5], ["S", "32e", 0.2598, 0.2598, 0.2598]], "relaxed_in": "r²SCAN0", "starting_structure": "a measured one from the Crystallography Open Database"}, "notes_on_the_results": {"notes": ["Our DFT code calculated the response to a field and the vibrations at Γ by perturbation theory in r²SCAN0, for the relaxed crystal. The force constants come from a coarser k-mesh than usual, and are corrected by the change that r²SCAN shows between the two. The field's k-mesh was a little too coarse. So the response is corrected by two thirds of the change that r²SCAN shows from that mesh to a converged one, since HSE06's electronic permittivity changed by about that share in our tests. Uncorrected, its mean is 5.56.", "Electronic permittivity ε∞, with the ions held: 5.75. Well below the gap and above the vibrations, the mean gives a refractive index of 2.398.", "Born charges in e, as means over directions: Cd +2.51, In +3.48 (principal values +3.04, +3.04 and +4.35), S −2.37 (principal values −2.78, −2.16 and −2.16).", "Static permittivity, with the ions free and the cell held: 11.9. Of the 6.15 that the ions add to the mean, 4.94 comes from the vibration at 217 cm⁻¹ (kinetic energy 69% S and 31% In) and 0.58 from that at 307 cm⁻¹ (88% S). The lowest vibration that adds 0.1 or more is at 73 cm⁻¹ (46% Cd, 42% In and 12% S), and adds 0.15. The polar vibrations' mean frequency, weighted by what each adds and taken over inverse squares, is 199 cm⁻¹.", "Optical vibrations at Γ, without the longitudinal shift, in cm⁻¹: 56 (×3), 73* (×3), 85 (×2), 95 (×3), 175* (×3), 177 (×3), 190 (×2), 193, 217* (×3), 232 (×3), 246 (×3), 286 (×2), 307* (×3), 313 (×3), 368, 373. Those marked * are infrared-active. The lowest one's kinetic energy is 88% In and 12% S, and the highest one's 100% S. With the field that a long polar wave brings, the polar vibrations reach 343 cm⁻¹ at most, so the highest frequency is still the 373 of one that isn't polar."]}, "run_times": {"this_calculation": ["Our DFT code, r²SCAN0 DFPT Γ-point phonons with their ground state (14 atoms, 3×3×3 k-mesh): 5.8 min on 32 vCPUs (AMD EPYC).", "Our DFT code, r²SCAN DFPT Γ-point phonons with their ground state, 2 runs (14 atoms): 59 s (3×3×3 k-mesh) and 66 s (4×4×4 k-mesh) on 16 vCPUs.", "Our DFT code, r²SCAN0 single point (14 atoms, 16 k-points): 17 s on 16 vCPUs (AMD EPYC).", "Our DFT code, r²SCAN0 DFPT permittivity and Born charges with their ground state (14 atoms, 16 k-points): 58 s on 16 vCPUs (AMD EPYC).", "Our DFT code, r²SCAN DFPT permittivity and Born charges with their ground state (14 atoms, 16 k-points): 51 s on 4 vCPUs (AMD EPYC).", "Our DFT code, r²SCAN DFPT permittivity and Born charges with their ground state (14 atoms, 4×4×4 k-mesh, 8×8×8 k-mesh for the field's response in a reduced basis): 3.6 min on 16 vCPUs (Intel Xeon).", "Together these used 5.0 vCPU-hours."]}}